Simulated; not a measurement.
{"formula": "Pt3CuAu2", "space_group": "P-3m1", "property": "orbital make-up of the electronic states", "method": {"name": "r²SCAN, with Löwdin's projections of the states", "program": "our DFT code", "known_error": "In our tests on 61 crystals, our DFT code and VASP agreed within 0.05 eV on a centre and 1 point on a share nine times in ten, but another choice of orbitals often changes a share by 10 to 60% of itself, and typically moves a centre by 0.1 eV, or by 0.3 for an early metal's d and 0.7 for a metal's p."}, "notes": ["Our DFT code projects the states on free atoms' orbitals, made orthogonal by Löwdin's method, and our own script averages over energy, so counts and shares are approximate.", "A shell's centre is the mean energy of the middle 80% of its filled states, over all its element's atoms, and its marks are the means around their 10% and 90% points. Its count includes its share of the bonds, so a formally empty shell has one too.", "Energies are from the Fermi level, and states are counted down to −12 eV. A shell may have gaps between its marks, so its centre is a mean and needn't be a level. Weight in a distant band can pull a mark far out, and the centre too.", "Densities of states are of both spins, and are converged to about 5%, except beside narrow peaks and in dips. Those at the Fermi level are averaged over about 0.1 eV, so beside a steep edge they take in its tail.", "The rest of the states lies in shells that aren't named, such as most elements' outer s, or in no orbital, as between the atoms. Most metals' empty p shells aren't projected on, so their neighbours' counts and shares take in part of that weight.", "These states are calculated without spin–orbit coupling, which would split Au 5d and Pt 5d."], "values": {"filled_shells": {"Pt 5d": {"electrons_per_atom": 9.1, "centre_eV": -2.97, "lower_mark_eV": -5.7, "upper_mark_eV": -0.7}, "Cu 3d": {"electrons_per_atom": 9.7, "centre_eV": -2.2, "lower_mark_eV": -4.0, "upper_mark_eV": -0.8}, "Au 5d": {"electrons_per_atom": 9.7, "centre_eV": -4.24, "lower_mark_eV": -6.4, "upper_mark_eV": -1.6}}, "states_at_the_fermi_level_per_eV_per_atom": 0.46, "mean_states_per_eV_per_atom_in_ranges_from_the_fermi_level": {"−1.5 to 0 eV": 1.38, "−0.3 to 0 eV": 0.63, "0 to 0.3 eV": 0.43, "0 to 1.5 eV": 0.34}, "shares_at_the_fermi_level_percent": {"Pt 5d": 69, "Cu 3d": 7, "Au 5d": 6, "the rest": 18}, "states_at_the_fermi_level_per_eV_per_atom_of_its_element": {"Pt 5d": 0.64, "Cu 3d": 0.19, "Au 5d": 0.086}}, "structure": {"cell": {"a": 2.793, "c": 13.706}, "sites": [["Pt", "1a", 0, 0, 0], ["Pt", "2d", "1/3", "2/3", 0.3503], ["Cu", "1b", 0, 0, 0.5], ["Au", "2d", "1/3", "2/3", 0.8255]], "relaxed_in": "r²SCAN", "starting_structure": "a calculated one from the Open Quantum Materials Database"}, "ground_state": {"method": "r²SCAN", "program": "our DFT code", "energy_above_hull_meV_per_atom": 48, "magnetic_order": "none"}, "notes_on_the_results": {"notes": ["Within 1.5 eV of the Fermi level the density of states, per eV and atom and averaged over about 0.1 eV, is highest (1.79) at −1.35 eV. Within 1.5 eV of the Fermi level it is lowest (0.29) at +1.45 eV."]}, "run_times": {"this_property": ["Our DFT code, r²SCAN single point with density of states (6 atoms, 675 k-points, 3,645-point k-mesh for the density of states): 8 s on 16 vCPUs (AMD EPYC)."]}}